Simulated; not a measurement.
{"formula": "CrRuZn", "space_group": "I4mm", "property": "magnetic ground state among collinear orders", "method": {"name": "r²SCAN", "program": "dft", "known_error": "On metals of V to Ni other than oxides and halides in our tests, it told rightly whether a magnet has a net moment or is an antiferromagnet in 82 of 96, made strong magnets' net moments 14% too large on average, and gave moments to 13 of 22 that have no magnetic order. Its competing phases and elements may have used any of our builds. Put on one zero, their energies agreed within 0.13 meV per atom in nine of ten, but about one magnetic run in fifty ended in another state."}, "notes": ["The moments are spins alone, and a site's is that within a sphere whose radius is about 0.4 of its atom's shortest bond.", "r²SCAN puts the magnetic metals Cr, Fe and Co too low in energy beside many of their compounds, so one that has been made can seem unstable, most of all where that element is among its competing phases.", "Plain r²SCAN's moments in the antiferromagnetic metals that we tested were about right where the measured ones are large, but 1 to 2 μB too high where those are about 2 μB or less. Plain r²SCAN also gives moments, small or large, to many metals that have no magnetic order.", "r²SCAN's large moments on Cr made several metals' volumes over 5% too large in our tests."], "caution": "Some of these results are doubtful; see the notes after them.", "structure": {"cell": {"a": 3.046, "c": 8.665}, "sites": [["Cr", "2a", 0, 0, 0], ["Ru", "2a", 0, 0, 0.3431], ["Zn", "2a", 0, 0, 0.6724]], "relaxed_in": "r²SCAN", "starting_structure": "a calculated one from the Alexandria database"}, "values": {"magnetic_order": "antiferromagnetic", "kind_of_order_is_decided_in_this_method": true, "net_moment_μB_per_formula_unit": 0.0, "site_moments_μB": {"Cr": [2.61, -2.61], "Ru": [0.33, -0.33]}, "list_of_orders": [{"order": "the ground state's order (spins opposed in none of the Cr–Cr pairs at 3.06 Å and all at 4.79 Å)", "energy_meV_per_magnetic_atom": -91}, {"order": "parallel spins", "energy_meV_per_magnetic_atom": 0}, {"order": "spins opposed in all of the Cr–Cr pairs at 3.06 Å and half at 4.79 Å", "energy_meV_per_magnetic_atom": 1.1}, {"order": "spins opposed in half of the Cr–Cr pairs at 3.06 Å and 3/4 at 4.79 Å", "energy_meV_per_magnetic_atom": 1.3}]}, "ground_state": {"method": "r²SCAN", "program": "dft", "energy_above_hull_meV_per_atom": 68}, "notes_on_the_results": {"notes": ["By their coarse meshes of k-points, the list's energies can be several meV off.", "Spins are parallel out to 4.31 Å, and opposed in all of the Cr–Cr pairs at 4.84 Å and in none at 6.09 Å. The spins form alternating (001) layers, 4.3 Å apart.", "This is the lowest state found from eight collinear starts. The list's distances and energies, per Cr, are from rougher runs with fewer k-points, on the structure relaxed from parallel spins. With the two compared states relaxed and with the full k-points, this state lies 96 meV per Cr below parallel spins. The list leaves out further states, from +9.4 up."]}}